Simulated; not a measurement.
{"formula": "Ti4C2ON", "space_group": "R-3m", "property": "Bader charges", "method": {"name": "r²SCAN, with Bader's analysis of the density", "program": "our DFT code", "known_error": "In our tests on over 100 crystals, our DFT code's and VASP's mean charges of an element differed by 0.01 e in the median, and by about 0.3 e at most, in perchlorates, where our DFT code's match a calculation with all the electrons."}, "notes": ["Sites are numbered by element in the order of the structure's list, and are given only where an element's atoms differ by 0.05 e or more.", "A Bader charge is not an oxidation state: in a salt it's usually smaller, and in an alloy it also counts how the atoms share the space.", "Our own script averages the atoms' charges, and gives any maximum of the density on a bond between two like atoms of a non-metal or metalloid to those atoms.", "Electrons between the atoms, as in an electride, count as an atom's unless the density has a maximum there."], "caution": "The crystal's structure or ground state is in some doubt; see the notes after the results.", "values": {"mean_charges_e": {"Ti": 1.79, "C": -1.96, "O": -1.46, "N": -1.78}, "charges_of_unlike_sites_e": {"Ti1": 1.82, "Ti2": 1.76}, "mean_basin_volumes_Å3": {"Ti": 7.9, "C": 12.2, "O": 11.4, "N": 11.6}}, "structure": {"cell": {"a": 3.023, "c": 30.012}, "sites": [["Ti", "6c", 0, 0, 0.1249], ["Ti", "6c", 0, 0, 0.3789], ["C", "6c", 0, 0, 0.2499], ["O", "3a", 0, 0, 0], ["N", "3b", 0, 0, 0.5]], "relaxed_in": "r²SCAN", "starting_structure": "a calculated one, made by putting other elements into a structure from the Materials Project or the Crystallography Open Database and relaxing it with the learned potential PET-OMat"}, "ground_state": {"method": "r²SCAN", "program": "our DFT code", "energy_above_hull_meV_per_atom": 22, "magnetic_order": "none"}, "notes_on_the_results": {"notes": ["The remaining notes are on the crystal's structure and ground state.", "Another structure of this formula, one from Alexandria in space group P2/m, lies 14 meV per atom below the crystal."]}, "run_times": {"this_property": ["Our DFT code, r²SCAN single point with Bader charges (8 atoms, 1,024 k-points): 18 s on 4 vCPUs (AMD EPYC)."]}}